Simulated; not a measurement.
{"formula": "C14H10CdN6S2", "space_group": "P-1", "property": "Seebeck coefficient against doping and temperature", "of": {"carriers": "electrons"}, "method": {"name": "Boltzmann equation at a constant relaxation time, on r²SCAN's bands with spin–orbit coupling and without rVV10", "program": "The DFT code and BoltzTraP2 26.3.1", "known_error": "In our only tests with gaps over 1 eV in r²SCAN, on three oxides and TiCoSb, whose gaps reach 2.2 eV, it fell short of all 14 measured coefficients, typically by a third."}, "notes": ["BoltzTraP2 interpolated the bands from 229 k-points that symmetry leaves distinct, and misses further points near the edges by about 2 meV.", "Each mass is that of one parabolic band with as many electrons and the same conductivity or Seebeck coefficient.", "While one sign of carrier conducts, the coefficient depends on how the relaxation time changes with energy, and not on its length. The second set of values has scattering in proportion to the density of states, which in doped crystals missed measurements by more, nearly always falling short, and sometimes had the wrong sign.", "The highest power factor is sought among the dopings of 10¹⁷ to 10²¹ per cm³ that give the coefficient the carriers' own sign, and leave the Fermi level within 0.5 eV of the gap.", "Doping only moves the Fermi level in the static crystal's bands, which is crude at 10²¹ per cm³. Phonon drag and polarons are left out, and whether the crystal can be so doped or so heated isn't calculated.", "The remaining notes are on the crystal's structure and ground state.", "The gap in r²SCAN+rVV10 is typically 20 to 30% too narrow, by our tests."], "caution": "Some of these results are doubtful; see the notes after them.", "values": {"net_doping_per_cm3": [1e+18, 1e+19, 1e+20, 1e+21], "seebeck_coefficient_microvolt_per_K": {"300 K": [-664, -465, -268, -74], "600 K": [-707, -509, -309, -102], "900 K": [-721, -523, -323, -112]}, "seebeck_coefficient_with_scattering_by_density_of_states_microvolt_per_K": {"300 K": [-638, -440, -250, -92], "600 K": [-710, -511, -314, -112], "900 K": [-726, -527, -328, -117]}, "seebeck_coefficient_by_axis_microvolt_per_K": {"best conducting": {"300 K": [-673, -474, -277, -78], "600 K": [-712, -513, -314, -104], "900 K": [-723, -525, -325, -112]}, "second": {"300 K": [-607, -408, -208, 6], "600 K": [-646, -447, -247, -69], "900 K": [-679, -481, -284, -130]}, "third": {"300 K": [-641, -443, -249, -80], "600 K": [-724, -526, -328, -95], "900 K": [-741, -542, -340, -72]}}, "conductivity_over_relaxation_time_1e18_per_ohm_m_s": {"300 K": [0.0093, 0.093, 0.91, 7.6], "600 K": [0.0076, 0.076, 0.75, 6.4], "900 K": [0.0063, 0.063, 0.62, 5.2]}, "conductivity_over_relaxation_time_by_axis_1e18_per_ohm_m_s": {"best conducting": {"300 K": [0.024, 0.24, 2.3, 21], "600 K": [0.02, 0.2, 2.0, 18], "900 K": [0.017, 0.17, 1.7, 15]}, "second": {"300 K": [0.0035, 0.035, 0.32, 1.2], "600 K": [0.0017, 0.017, 0.16, 0.89], "900 K": [0.0011, 0.011, 0.11, 0.77]}, "third": {"300 K": [0.0008, 0.008, 0.075, 0.54], "600 K": [0.00064, 0.0064, 0.063, 0.52], "900 K": [0.00058, 0.0058, 0.058, 0.43]}}, "fermi_level_above_the_conduction_band_bottom_eV": {"300 K": [-0.14, -0.08, -0.02, 0.08], "600 K": [-0.33, -0.21, -0.09, 0.07], "900 K": [-0.53, -0.35, -0.17, 0.04]}, "conductivity_mass_in_electron_masses": {"300 K": [3.0, 3.0, 3.1, 3.7], "600 K": [3.7, 3.7, 3.8, 4.4], "900 K": [4.5, 4.5, 4.6, 5.4]}, "seebeck_mass_in_electron_masses": {"300 K": [3.7, 3.7, 3.7, 2.5], "600 K": [2.6, 2.6, 2.5, 1.8], "900 K": [1.9, 1.9, 1.9, 1.4]}, "highest_power_factor_over_relaxation_time_1e10_W_per_m_K2_s": {"300 K": 8.1, "600 K": 10, "900 K": 9.4}, "doping_at_that_power_factor_per_cm3": {"300 K": 3e+20, "600 K": 4e+20, "900 K": 4e+20}, "seebeck_coefficient_at_that_power_factor_microvolt_per_K": {"300 K": -177, "600 K": -191, "900 K": -197}, "gap_of_these_bands_eV": 2.13}, "structure": {"cell": {"a": 6.027, "b": 7.908, "c": 8.69, "alpha": 109.84, "beta": 101.44, "gamma": 94.21}, "sites": [["Cd", "1a", 0, 0, 0], ["C", "2i", 0.0836, 0.2871, 0.6393], ["C", "2i", 0.0999, 0.6922, 0.4759], ["C", "2i", 0.1124, 0.7795, 0.6475], ["C", "2i", 0.2221, 0.1071, 0.4064], ["C", "2i", 0.2447, 0.1836, 0.5787], ["C", "2i", 0.2694, 0.5785, 0.4226], ["C", "2i", 0.4904, 0.7855, 0.0125], ["N", "2i", 0.0457, 0.1249, 0.2948], ["N", "2i", 0.3297, 0.1721, 0.0069], ["N", "2i", 0.4262, 0.5554, 0.5348], ["H", "2i", 0.1018, 0.3538, 0.7736], ["H", "2i", 0.2545, 0.7677, 0.7394], ["H", "2i", 0.2603, 0.5131, 0.2881], ["H", "2i", 0.3475, 0.0294, 0.3535], ["H", "2i", 0.3911, 0.1676, 0.6647], ["S", "2i", 0.24, 0.7229, 0.0389]], "relaxed_in": "r²SCAN+rVV10", "starting_structure": "a measured one from the Crystallography Open Database"}, "ground_state": {"method": "r²SCAN+rVV10", "program": "dft", "energy_above_hull_meV_per_atom": 279, "magnetic_order": "none"}, "notes_on_the_results": {"notes": ["The bands have a gap of 2.13 eV, against a gap of 2.13 eV without spin–orbit coupling.", "Within 0.3 eV of their bottom, the conduction bands have minima at the zone-boundary point k = (0, 0.5, 0) (one valley). Here k is in the reciprocal axes of the conventional cell. Valleys with a barrier of under 15 meV between them count as one.", "The values without an axis are for grains of all orientations side by side. In so low a symmetry the axes are the conductivity's principal ones, which are found anew at each doping and temperature. It can conduct under 5% as well along the third as it does at best, so the coefficient there is of little use.", "The remaining notes are on the crystal's structure and ground state.", "Its volume ends 5% smaller than in the measured structure from which it began. The calculation leaves out thermal and zero-point expansion."]}, "run_times": {"this_property": ["r²SCAN single point, 2 runs (33 atoms): 6 s (36 k-points) and 13 s (120 k-points) on 16 vCPUs (AMD EPYC).", "r²SCAN single point with band energies, 2 runs (33 atoms, 36 k-points): 13 s (bands at 45 k-points) and 14 s (bands at 144 k-points) on 16 vCPUs (AMD EPYC).", "r²SCAN+SOC single point with band energies, 3 runs (33 atoms, 36 k-points): from 33 s (bands at 62 k-points) to 50 s (bands at 124 k-points) on 16 vCPUs (AMD EPYC), summing to 2.1 min.", "BoltzTraP2, band interpolation and Boltzmann transport (33 atoms, 9 bands, 229 irreducible k-points): 5 s on 4 vCPUs (Intel Xeon).", "BoltzTraP2, band interpolation and search for valleys (33 atoms, 9 bands, 229 irreducible k-points): 3 s on 4 vCPUs (Intel Xeon).", "Together these used 47 vCPU-minutes."]}}